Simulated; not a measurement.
{"formula": "Ba3AlSn3", "space_group": "C2/m", "property": "electric field gradients and quadrupole couplings", "method": {"name": "r²SCAN", "program": "dft", "known_error": "In our tests on 74 crystals, 83 quadrupole couplings of various elements lay typically 10% from the measured ones, and within 25% four times in five, though small ones can be far off."}, "notes": ["The gradients are for atoms at rest. Vzz is the tensor's principal value of largest size. A coupling is the size of eQVzz/h, for the isotope's tabulated quadrupole moment Q (Stone, IAEA, INDC(NDS)-0833, 2021). A site's number counts its element's sites in the structure's order.", "Spin–orbit coupling is left out, which can move the gradients at and beside Sn. In our tests it moved some heavy elements' by next to nothing, and Bi's in Bi₂Se₃ by over half."], "structure": {"cell": {"a": 12.951, "b": 5.103, "c": 16.239, "beta": 110.1}, "sites": [["Ba", "4i", 0.0215, 0, 0.3901], ["Ba", "4i", 0.1021, 0, 0.9209], ["Ba", "4i", 0.2357, 0, 0.2313], ["Al", "4i", 0.2792, 0, 0.6062], ["Sn", "4i", 0.3275, 0, 0.4512], ["Sn", "4i", 0.3962, 0, 0.9224], ["Sn", "4i", 0.4668, 0, 0.7644]], "relaxed_in": "r²SCAN", "starting_structure": "a calculated one from the Alexandria database"}, "values": {"sites": {"Ba1": {"Vzz_1e21_V_per_m2": 6.79, "asymmetry": 0.3, "isotope": "137Ba", "quadrupole_coupling_size_MHz": 38.7, "highest_NQR_line_MHz": 19.7}, "Ba2": {"Vzz_1e21_V_per_m2": -3.07, "asymmetry": 0.48, "isotope": "137Ba", "quadrupole_coupling_size_MHz": 17.5, "highest_NQR_line_MHz": 9.07}, "Ba3": {"Vzz_1e21_V_per_m2": -5.59, "asymmetry": 0.27, "isotope": "137Ba", "quadrupole_coupling_size_MHz": 31.9, "highest_NQR_line_MHz": 16.1}, "Al": {"Vzz_1e21_V_per_m2": -0.54, "asymmetry": 0.1, "Vzz_axis": "along c (towards a neighbouring Sn)", "isotope": "27Al", "quadrupole_coupling_size_MHz": 1.9, "highest_NQR_line_MHz": 0.569}, "Sn1": {"Vzz_1e21_V_per_m2": 11.2, "asymmetry": 0.6}, "Sn2": {"Vzz_1e21_V_per_m2": -20.0, "asymmetry": 0.63}, "Sn3": {"Vzz_1e21_V_per_m2": -18.1, "asymmetry": 0.73}}}, "ground_state": {"method": "r²SCAN", "program": "dft", "energy_above_hull_meV_per_atom": 29, "magnetic_order": "none"}, "notes_on_the_results": {"notes": ["By Löwdin's projections, Al's p orbital along the axis of Vzz holds 0.70 electrons, and the two across it 0.69 each on average. These counts move charge from anions to cations, so they compare only between sites with like neighbours, and to about 0.03 electron. In our tests an imbalance of under 0.2 electron followed the gradient poorly.", "At Ba1, Ba2, Ba3, Sn1, Sn2 and Sn3, a coarser mesh of k-points may change the gradient by up to a quarter, or by 0.04 × 10²¹ V/m² where it is small."]}, "run_times": {"this_property": ["r²SCAN single point with electric field gradients, 2 runs (14 atoms): 16 s (200 k-points) and 26 s (441 k-points) on 16 vCPUs (AMD EPYC).", "r²SCAN single point (14 atoms, 200 k-points): 25 s on 16 vCPUs (AMD EPYC).", "Together these used 18 vCPU-minutes."]}}